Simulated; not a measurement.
{"formula": "K3CdB5O10", "space_group": "P2_1/c", "property": "the gap in a hybrid whose exact exchange follows the crystal's screening at every distance", "method": {"name": "a range-separated dielectric-dependent hybrid, starting from the crystal as relaxed in r²SCAN", "program": "dft", "run_in": "DD-RSH-CAM with r²SCAN's spin–orbit coupling", "in_general": "DD-RSH-CAM (Chen et al., 2018, Phys. Rev. Materials 2, 073803) has full exact exchange at short range, and at long range a share 1/ε∞, by r²SCAN. Elements beyond Ni bring spin–orbit coupling, except beside some lanthanides. Zero-point motion is omitted. On 37 semiconductors without O or Cu, at measured cells, its mean error was 0.16 eV, and plain HSE06's 0.22. Many oxides' gaps are 0.5 to 1 eV too wide. The DFT code gives the permittivity, the screening and the levels. Our own scripts fit the range, and find the band edges, taking levels between the k-mesh's points from a like hybrid of shorter range."}, "notes": ["The DFT code calculated the crystal as relaxed in r²SCAN, with no atom moved, and made its orbitals self-consistent in the dielectric-dependent hybrid DD-RSH-CAM. Here its share of exact exchange falls from 100% at short range to 40.8% at long range, and the rest is PBE's. The share is half way down when two electrons are 0.35 Å apart."], "caution": "Some of these results are doubtful; see the notes after them.", "structure": {"cell": {"a": 7.563, "b": 18.825, "c": 8.364, "beta": 120.75}, "sites": [["K", "4e", 0.1064, 0.0778, 0.132], ["K", "4e", 0.1334, 0.0636, 0.6959], ["K", "4e", 0.3076, 0.7471, 0.0735], ["Cd", "4e", 0.4113, 0.5891, 0.3638], ["B", "4e", 0.0251, 0.1858, 0.3461], ["B", "4e", 0.2748, 0.2178, -0.0123], ["B", "4e", 0.3558, 0.5718, 0.9839], ["B", "4e", 0.3765, 0.565, 0.7007], ["B", "4e", 0.4003, 0.1544, 0.5513], ["O", "4e", 0.07, 0.2415, 0.8836], ["O", "4e", 0.1619, 0.6667, 0.2866], ["O", "4e", 0.1802, 0.1372, 0.4466], ["O", "4e", 0.2748, 0.5462, 0.0815], ["O", "4e", 0.2811, 0.5457, 0.8017], ["O", "4e", 0.3275, 0.5279, 0.5452], ["O", "4e", 0.3057, 0.1477, 0.0033], ["O", "4e", 0.4298, 0.2319, 0.5656], ["O", "4e", 0.5024, 0.6246, 0.0487], ["O", "4e", 0.5067, 0.6226, 0.7608]], "relaxed_in": "r²SCAN", "starting_structure": "a measured one from the Crystallography Open Database"}, "values": {"band_gap_by_DD-RSH-CAM_in_eV": 8.52, "excess_of_the_least_direct_gap_over_the_band_gap_by_DD-RSH-CAM_in_eV": null, "electronic_permittivity_by_r²SCAN": 2.45, "inverse_range_of_the_screening_in_Å⁻¹": 1.38}, "notes_on_the_results": {"notes": ["The share at long range is the inverse of the electronic permittivity, which by perturbation theory in r²SCAN is 2.45, the mean of the principal values 2.43, 2.46 and 2.47.", "The inverse range, μ = 1.38 Å⁻¹, is fitted to the screening, as calculated at 2334 wavevectors in the random-phase approximation on r²SCAN's bands.", "Band gap in DD-RSH-CAM, with r²SCAN's change from spin–orbit coupling: 8.52 eV. Without the coupling the band gap is 8.52 eV, indirect, from a point near k = (0.33, 0, −0.4) to Γ. The least direct gap is 8.56 eV, at Γ. Here k is in the reciprocal axes of the conventional cell.", "The hybrid's own run with the coupling didn't finish, so the change that the coupling makes is r²SCAN's. Where that change is large, the gap may be up to 0.2 eV too wide. Whether it is direct with the coupling isn't known."], "on_the_method": {"caveats": ["The hybrid's own run with the coupling didn't finish, so the change that the coupling makes is r²SCAN's. Where that change is large, the gap may be up to 0.2 eV too wide."]}}, "run_times": {"this_calculation": ["r²SCAN DFPT permittivity and Born charges with their ground state (76 atoms, 10 k-points, further k-points of its own for the field's response): 3.2 min on 16 vCPUs (Intel Xeon).", "RPA@r²SCAN dielectric matrix at one q-point with its ground state (76 atoms, 1 k-point, 4,269 empty bands, 100 eV screening cutoff): 12 min on 16 vCPUs (Intel Xeon).", "DD-RSH-CAM single point (76 atoms, 6 k-points): 4.3 min on 32 vCPUs (AMD EPYC).", "DD-RSH-CAM's screened stand-in single point with band energies (76 atoms, 6 k-points, bands at 7 k-points): 7.0 min on 32 vCPUs (AMD EPYC).", "r²SCAN+SOC single point with band energies (76 atoms, 8 k-points, with a search for the band edges over many further k-points): 69 s on 16 vCPUs (AMD EPYC).", "The DFT code, check of an input that wasn't run, unfinished: 19 s on 32 vCPUs (AMD EPYC).", "Together these used 10 vCPU-hours."]}}